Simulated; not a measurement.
{"formula": "AcPuO4(OH)2", "space_group": "P-1", "property": "Bader charges", "method": {"name": "r²SCAN+U (U = 1 eV on Pu), with Bader's analysis of the density", "program": "our DFT code", "known_error": "In our tests on over 100 crystals, our DFT code's and VASP's mean charges of an element differed by 0.01 e in the median, and by about 0.3 e at most, in perchlorates, where our DFT code's match a calculation with all the electrons."}, "notes": ["Sites are numbered by element in the order of the structure's list, and are given only where an element's atoms differ by 0.05 e or more.", "A Bader charge is not an oxidation state: in a salt it's usually smaller, and in an alloy it also counts how the atoms share the space.", "Our own script averages the atoms' charges, and gives any maximum of the density on a bond between two like atoms of a non-metal or metalloid to those atoms.", "The values leave out spin–orbit coupling.", "The remaining notes are on the crystal's structure and ground state.", "With spin–orbit coupling a gap in r²SCAN+U is usually too narrow, so it needn't be nearer the real one than the gap without.", "r²SCAN+U can choose the wrong magnetic order, or give one to a crystal that really has none."], "caution": "The crystal's structure or ground state is in some doubt; see the notes after the results.", "values": {"mean_charges_e": {"Ac": 2.42, "Pu": 2.77, "O": -1.07, "H": 0.61}, "charges_of_unlike_sites_e": {"O1": -1.28, "O2": -0.9, "O3": -1.01}, "mean_basin_volumes_Å3": {"Ac": 21.9, "Pu": 13.4, "O": 14.6, "H": 1.7}}, "structure": {"cell": {"a": 4.743, "b": 6.593, "c": 4.625, "alpha": 68.39, "beta": 79.47, "gamma": 70.6}, "sites": [["Ac", "1a", 0, 0, 0], ["Pu", "1h", 0.5, 0.5, 0.5], ["O", "2i", 0.0709, 0.7709, 0.62], ["O", "2i", 0.2529, 0.5252, 0.2198], ["O", "2i", 0.4208, 0.2222, 0.7815], ["H", "2i", 0.0659, 0.3232, 0.295]], "relaxed_in": "r²SCAN+U (U = 1 eV on Pu)", "starting_structure": "a calculated one from the Alexandria database"}, "ground_state": {"method": "r²SCAN+U", "program": "our DFT code", "energy_above_hull_meV_per_atom": 70, "magnetic_order": "antiferromagnetic"}, "notes_on_the_results": {"notes": ["The remaining notes are on the crystal's structure and ground state.", "The crystal's relaxation moved far from the starting structure.", "The ground state's moments on plutonium are the spins alone, without the orbital moments that spin–orbit coupling brings. The real moments on plutonium, and their order, may be quite different, or they may vanish."]}, "run_times": {"this_property": ["Our DFT code, r²SCAN+U single point with Bader charges (20 atoms, 189 k-points, spin-polarised): 44 s on 16 vCPUs (AMD EPYC)."]}}